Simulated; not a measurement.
{"formula": "LaPt5Ge2", "space_group": "Immm", "property": "Bader charges", "method": {"name": "r²SCAN, with Bader's analysis of the density", "program": "our DFT code", "known_error": "In our tests on over 100 crystals, our DFT code's and VASP's mean charges of an element differed by 0.01 e in the median, and by about 0.3 e at most, in perchlorates, where our DFT code's match a calculation with all the electrons."}, "notes": ["Sites are numbered by element in the order of the structure's list, and are given only where an element's atoms differ by 0.05 e or more.", "A Bader charge is not an oxidation state: in a salt it's usually smaller, and in an alloy it also counts how the atoms share the space.", "Our own script averages the atoms' charges, and gives any maximum of the density on a bond between two like atoms of a non-metal or metalloid to those atoms.", "Electrons between the atoms, as in an electride, count as an atom's unless the density has a maximum there.", "The values leave out spin–orbit coupling."], "structure": {"cell": {"a": 4.035, "b": 7.152, "c": 9.86}, "sites": [["La", "2a", 0, 0, 0], ["Pt", "2d", 0.5, 0, 0.5], ["Pt", "8l", 0, 0.1967, 0.3549], ["Ge", "4j", 0.5, 0, 0.2516]], "relaxed_in": "r²SCAN", "starting_structure": "a calculated one from the Alexandria database"}, "values": {"mean_charges_e": {"La": 1.72, "Pt": -0.57, "Ge": 0.56}, "charges_of_unlike_sites_e": {"Pt1": -0.43, "Pt2": -0.6}, "mean_basin_volumes_Å3": {"La": 20.3, "Pt": 19.3, "Ge": 12.6}}, "ground_state": {"method": "r²SCAN", "program": "our DFT code", "energy_above_hull_meV_per_atom": 30, "magnetic_order": "none"}, "run_times": {"this_property": ["Our DFT code, r²SCAN single point with Bader charges (8 atoms, 640 k-points): 34 s on 4 vCPUs (AMD EPYC)."]}}